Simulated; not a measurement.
{"material": "amorphous Ta₅₅Hf₂₇Al₁₈ oxide", "nominal_atomic_percent": {"Al": 5.65, "Hf": 8.48, "O": 68.6, "Ta": 17.27}, "how_its_cells_were_made": "The learned potential PET-MAD-S 1.6 cooled 6 melts of about 99 atoms (starting temperature 4000 to 4500 K) at 89 to 99 K/ps, with its pressure corrected to DFT's, to 45% of their starting temperature, and then to 300 K in a few ps. VASP, in r²SCAN+rVV10 without spin, then relaxed each glass's atoms and volume at 0 K. Springs kept the hot anions from pairing. So fast a quench leaves more disorder than a real glass has, and the composition may really crystallise or unmix.", "cell": "Number 4 of 6. One cell's values scatter about the glass's.", "atoms_in_the_cell": {"Al": 6, "Hf": 9, "O": 67, "Ta": 16}, "structure": {"method": "A learned potential's quench, last relaxed in r²SCAN+rVV10 by our DFT code.", "cubic_cell_side_angstrom": 11.015, "positions_angstrom": {"Al": [[4.89, 9.34, 9.68], [7.42, 3.45, 10.64], [0.6, 6.35, 1.33], [5.15, 4.33, 8.36], [1.64, 0.98, 10.76], [9.44, 4.52, 2.62]], "Hf": [[7.53, 6.26, 7.06], [8.23, 8.79, 9.28], [6.37, 0.59, 0.13], [3.77, 6.82, 7.78], [5.05, 3.03, 2.35], [10.89, 0.15, 5.71], [3.92, 6.04, 11.0], [0.99, 0.16, 2.55], [7.02, 2.06, 7.97]], "O": [[7.62, 8.48, 7.28], [0.3, 9.04, 6.18], [3.13, 5.83, 6.12], [1.54, 0.83, 4.51], [10.83, 0.34, 7.66], [9.64, 4.32, 4.36], [6.39, 0.81, 6.36], [3.56, 7.77, 1.09], [1.36, 10.26, 10.09], [5.01, 7.18, 4.04], [9.09, 2.51, 7.86], [6.61, 9.71, 9.94], [10.86, 10.17, 1.29], [2.61, 3.33, 5.64], [4.9, 2.76, 7.57], [7.56, 0.97, 3.99], [1.72, 7.08, 8.02], [3.78, 5.15, 9.15], [7.84, 4.26, 6.6], [8.83, 8.01, 0.09], [2.12, 9.41, 2.89], [6.19, 2.67, 0.64], [8.06, 0.06, 8.08], [1.8, 4.77, 3.58], [3.07, 2.57, 3.06], [3.79, 4.02, 1.16], [4.89, 9.65, 3.0], [7.44, 6.65, 5.08], [10.97, 4.71, 1.76], [5.56, 5.75, 7.41], [0.32, 4.3, 6.64], [10.96, 9.93, 3.94], [9.05, 10.39, 5.54], [6.64, 7.47, 1.85], [2.05, 5.49, 0.79], [5.83, 5.72, 0.18], [6.65, 3.81, 9.09], [0.12, 1.66, 10.08], [4.12, 10.3, 8.46], [2.68, 8.37, 5.05], [1.27, 2.18, 1.23], [2.51, 0.1, 1.17], [8.36, 5.88, 2.34], [5.5, 0.92, 2.16], [5.04, 2.08, 4.39], [8.48, 3.11, 2.08], [10.01, 1.94, 5.54], [7.47, 6.88, 9.32], [4.8, 8.25, 6.75], [0.52, 7.54, 0.09], [8.04, 1.83, 10.06], [6.38, 9.63, 4.92], [10.41, 1.31, 3.0], [0.49, 7.26, 2.82], [0.61, 6.7, 5.41], [4.28, 7.69, 9.59], [4.1, 10.83, 4.97], [10.31, 8.46, 8.77], [8.01, 0.21, 1.22], [4.68, 10.26, 0.2], [2.82, 1.11, 6.83], [9.58, 6.35, 7.2], [5.73, 1.15, 9.28], [8.42, 4.84, 11.0], [2.92, 1.68, 9.77], [9.44, 10.41, 10.04], [5.94, 4.62, 3.14]], "Ta": [[7.52, 10.22, 6.45], [3.94, 1.14, 8.36], [9.62, 3.65, 6.12], [3.61, 9.51, 1.63], [1.94, 3.81, 1.89], [9.77, 1.06, 9.05], [3.16, 1.69, 5.03], [5.74, 0.31, 3.98], [7.63, 6.51, 0.34], [0.07, 7.51, 7.31], [6.68, 6.34, 3.38], [4.51, 8.7, 4.98], [0.94, 8.35, 4.24], [10.96, 9.26, 10.68], [1.67, 4.99, 5.44], [8.66, 1.34, 2.53]]}}, "density": {"method": "The volume that VASP's r²SCAN+rVV10 gave after the learned potential's quench.", "known_error": "It was 4% from the measured density (root mean square) in 45 oxide glasses and dense films.", "g_per_cm3": 7.13}, "thermal_conductivity": {"method": "Calculated by the harmonic theory of Allen and Feldman, in r²SCAN+rVV10 without spin, by our plane-wave PAW DFT code. That relaxed the cell's atoms again at its volume, to 0.003 eV/Å, and found its force constants by perturbation theory, at 500 eV and Γ. They were interpolated to 4×4×4 wavevectors, with the long-ranged forces of the Born charges. A mode's diffusivity sums its couplings to the others by the heat flux, and we gave that sum's delta function a Gaussian's standard deviation of 1.2 meV, which is four spacings of the lower half of the modes. The modes have Bose–Einstein statistics, and the structure is frozen at every temperature. Anharmonicity, the long free paths of sound waves, any electrons' heat and a film's interfaces are left out.", "known_error": "It usually reads low, and it failed its check on films. For about 55 bulk oxide glasses at room temperature, it gave a median 0.8 of the measured value, and 0.65 to 1.1 for eight in ten. About a quarter of those were measured as diffusivities, which we multiplied by our own heat capacities. For 19 oxide and nitride films the median was 0.8 too, but that range was 0.5 to 1.6, and it predicted the changes between one laboratory's films no better than assuming none. In–Zn and In–Ga–Zn oxides read 0.45 to 0.75, and no oxide of Hf or Zr could be checked. Other temperatures are nearly unchecked, and the cold values can be much lower still, as Si₃N₄'s was at 100 K.", "cautions": ["Some of these results are doubtful; see the notes after them."], "at_300_k_w_per_m_k": 0.693, "along_x_y_and_z_at_300_k_w_per_m_k": [0.663, 0.685, 0.729], "by_temperature_w_per_m_k": {"100 K": 0.355, "150 K": 0.477, "200 K": 0.57, "250 K": 0.64, "300 K": 0.693, "400 K": 0.763, "500 K": 0.804, "600 K": 0.83}, "notes_on_the_results": {"cautions": ["In this cell, some interpolated modes away from Γ are imaginary, and are left out."]}}, "dielectric_response": {"method": "Perturbation theory in r²SCAN+rVV10 by our DFT code, on a shifted 2×2×2 mesh, with the ions' part from the harmonic modes at Γ. One soft mode can dominate that part in a cell.", "known_error": "These weren't themselves checked against measurements. In 356 oxide cells both constants were a median 2% above those of a method in VASP, whose static constant erred by about 25% against measured oxides. That one was 1.6 to 1.8 times too high for five of nine films with much La or Zr, and only 0.4 to 0.6 of the four highest measured constants, those of Nb₂O₅, SrTa₂O₆, LaLuO₃ and a bismuth borate.", "electronic_dielectric_constant": 3.84, "static_dielectric_constant": 14.5, "mean_born_charges_e": {"Al": 3.15, "Hf": 5.19, "O": -2.3, "Ta": 5.52}}, "run_times": ["r²SCAN+rVV10 relaxation, perturbation theory with a field and Allen–Feldman sums in our DFT code (98 atoms): 606 s on 16 vCPUs (AMD EPYC)."]}